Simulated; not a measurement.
{"formula": "In2Mo15Se19", "space_group": "R-3c", "property": "relaxed structure and formation energy", "method": {"name": "r²SCAN", "program": "dft", "known_error": "On compounds other than oxides and halides in our tests, it missed measured formation enthalpies by 0.06 eV per atom and volumes by 1.6% on average. Its competing phases and elements may have used any of our builds. Put on one zero, their energies agreed within 0.13 meV per atom in nine of ten, but about one magnetic run in fifty ended in another state."}, "notes": ["DFT took every step of the relaxation. No distortion of lower symmetry was looked for, except any that an order of spins or orbitals brings, so the crystal may be unstable against one.", "The hull is built from a list of measured and predicted phases of these elements, in the same method. Most of those were relaxed by a learned potential and then loosely by DFT, which in a few left the potential's cell as it was.", "In our tests the cohesive energies of 22 transition metals missed by 0.4 eV per atom on average, and a compound carries its elements' errors in proportion.", "The states at the Fermi level are averaged over about 0.1 eV.", "A label such as Mo1 counts that element's sites, in the structure's order.", "The formation energy is relative to tetragonal In, bcc Mo and trigonal Se.", "Our list of phases has no other structure of this formula, so none was compared."], "values": {"formation_energy_eV_per_atom": -0.584, "energy_above_hull_meV_per_atom": 23, "cohesive_energy_eV_per_atom": 4.4, "band_gap_eV": 0.0, "states_at_fermi_level_per_eV_per_atom": 0.51, "unenhanced_sommerfeld_coefficient_mJ_per_K2_per_mol_of_atoms": 1.21, "density_g_per_cm3": 6.49, "volume_Å3_per_atom": 22.53, "magnetic_order": "none", "dimensions_of_bonding": 3, "is_polar": false, "nearest_neighbours_Å": {"Mo–Se": 2.54, "In–Se": 3.24}, "neighbours": {"In": "11 Se (4 at 3.24 to 3.35 and 7 at 3.77 to 3.92 Å)", "Mo1": "4 Se (2 at 2.56 and 2 at 2.60 Å) and 6 Mo (2 at 2.67, 2 at 2.69 and 2 at 2.78 Å)", "Mo2": "5 Se at 2.54 to 2.72 Å and 4 Mo (2 at 2.61, 1 at 2.69 and 1 at 2.78 Å)", "Mo3": "5 Se at 2.54 to 2.66 Å and 4 Mo (2 at 2.66 and 2 at 2.72 Å)", "Se1": "3 Mo at 2.54 Å and 1 In at 3.35 Å", "Se2": "3 Mo at 2.54 Å and 1 In at 3.84 Å", "Se3": "4 Mo (2 at 2.60 and 2 at 2.72 Å) and 2 In at 3.77 Å", "Se4": "4 Mo at 2.56 to 2.69 Å", "Se5": "4 Mo at 2.56 to 2.66 Å and 1 In at 3.24 Å"}, "lowest_mixture_of_other_formulas": [{"formula": "MoSe2", "space_group": "R3m", "share_of_atoms": 0.542, "formation_energy_eV_per_atom": -0.749, "structure_is_from": "the Materials Project"}, {"formula": "InMo3Se3", "space_group": "P6_3/m", "share_of_atoms": 0.389, "formation_energy_eV_per_atom": -0.52, "structure_is_from": "the Materials Project"}, {"formula": "Mo", "share_of_atoms": 0.069}], "energy_above_that_mixture_meV_per_atom": 23}, "measured": ["Measured at an unlisted temperature: a = 9.688 Å and c = 58.102 Å (Potel et al., Acta Crystallographica B 37, 1007, 1981; COD 2107132). The relaxed volume is 3.0% larger. In the measured cell, the relaxed fractional coordinates put every atom within 0.20 Å of its measured place.", "Measured: band gap 0 eV (rhombohedral In2Mo15Se19 type, a metal, no gap).", "Measured: density 6.59 g/cm³ (rhombohedral, directly measured density).", "Measured: volume 21.87 Å³/atom (diffraction)."], "structure": {"cell": {"a": 9.794, "c": 58.582}, "sites": [["In", "12c", 0, 0, 0.111], ["Mo", "18e", 0.1573, 0, 0.25], ["Mo", "36f", 0.011, 0.1591, 0.7113], ["Mo", "36f", 0.0164, 0.1641, 0.9809], ["Se", "12c", 0, 0, 0.0538], ["Se", "12c", 0, 0, 0.1765], ["Se", "18e", 0.6935, 0, 0.25], ["Se", "36f", 0.0119, 0.3774, 0.6833], ["Se", "36f", 0.0115, 0.3725, 0.9522]], "relaxed_in": "r²SCAN", "before_relaxation": {"source": "a measured one from the Crystallography Open Database", "space_group": "R-3c", "cell": {"a": 9.688, "c": 58.102}, "sites": [["In", "12c", 0, 0, 0.1143], ["Mo", "18e", 0.1597, 0, 0.25], ["Mo", "36f", 0.0118, 0.1649, 0.7107], ["Mo", "36f", 0.0199, 0.1691, 0.9802], ["Se", "12c", 0, 0, 0.0546], ["Se", "12c", 0, 0, 0.1761], ["Se", "18e", 0.6902, 0, 0.25], ["Se", "36f", 0.0065, 0.3799, 0.6833], ["Se", "36f", 0.0095, 0.3725, 0.9524]]}}, "notes_on_the_results": {"notes": ["Through its 11 Se, In shares faces with 3 Mo, edges with 6 Mo, and corners with 3 In and 21 Mo. Through its 4 Se, Mo1 shares edges with 2 In and 4 Mo, and corners with 2 In and 4 Mo (Mo–Se–Mo 62 to 132°). Through its 5 Se, Mo2 shares a face with 1 In, edges with 5 Mo, and corners with 3 In and 4 Mo (Mo–Se–Mo 113 to 134°). Through its 5 Se, Mo3 shares edges with 1 In and 5 Mo, and corners with 3 In and 4 Mo (Mo–Se–Mo 126 to 134°).", "The relaxed crystal is itself among the listed phases, one from the Materials Project, and the Materials Project or the COD lists a sample in its space group.", "No lower state came from starting with parallel or opposed spins."]}, "run_times": {"relaxation_and_ground_state": ["The learned potential PET-MAD, first guess at the structure, which DFT may not use (72 atoms): 22 s on 4 vCPUs (Intel Xeon).", "r²SCAN single point, 20 runs (72 atoms): from 46 s (25 k-points, light settings) to 8.9 min (25 k-points, spin-polarised, light settings) on 4 vCPUs, summing to 68 min.", "r²SCAN single point, 7 runs (spin-polarised, light settings): from 37 s to 3.9 min (both of those: 72 atoms, 25 k-points) on 16 vCPUs, summing to 15 min.", "r²SCAN single point (144 atoms, 16 k-points, spin-polarised, light settings): 16 s on one H100 GPU.", "r²SCAN relaxation, 4 runs (72 atoms): from 47 s (50 k-points, 2 steps) to 3.2 min (32 k-points, 8 steps) on 16 vCPUs, summing to 7.0 min.", "r²SCAN relaxation, 2 runs (72 atoms): 8 s (50 k-points, 4 steps) and 8 s (16 k-points, spin-polarised, 6 steps) on one H100 GPU.", "r²SCAN relaxation (72 atoms, 16 k-points, 4 steps): 94 s on 4 vCPUs (Intel Xeon 6975P-C).", "r²SCAN single point with band energies (72 atoms, 32 k-points, bands at 39 k-points): 6 s on one H100 GPU.", "Together these used 11 vCPU-hours and 38 s of an H100."]}}